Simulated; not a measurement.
{"film": "amorphous Ga–Zn oxide (Ga:Zn = 1:5)", "defect": "one added H", "method": "Plane-wave PAW DFT in VASP 6.6.1, with the potentials In_d, Ga_d_GW, Zn, O and H, at 450 eV, in a periodic amorphous cell of about 72 metal atoms, made self-consistent at the one k-point (¼, ¼, ¼). Each run begins with a rough one in PBEsol, which in a charged cell gives a BRMIX warning, as it starts from neutral atoms. Every run is a single point at a structure that r²SCAN relaxed in our DFT code, in a cell that a learned potential had quenched. A defect's structure is a minimum from a search about one site. It needn't be the lowest there, nor its charge the stable one. The cell has one defect for about 100 O, and a uniform background cancels any charge. Its O are matched to the perfect film's by the least movement, which also names any vacant site, and a distance from the defect is from the nearest of that site and its H. r²SCAN and LAK are meta-GGAs, and HSE06 is a screened hybrid. A quadrupole coupling, as NMR sees it, is C_Q = eQV_zz/h, where V_zz is the largest principal value in size of the electric field gradient at the nucleus, with the atoms at rest and no spin. η is that tensor's asymmetry, from 0 to 1, and near 1 the sign of C_Q means little. Q is 2.85783 for ²H, −25.58 for ¹⁷O, 772 for ¹¹⁵In, 107 for ⁷¹Ga and 122 for ⁶⁷Zn, in mb (Pyykkö, Mol. Phys. 116, 1328, 2018), the last good to 8%. The cores are frozen, so their polarisation is left out. The atoms described are any H, any hydroxyl's O, the nearest metal to any H on metal and, where electrons are trapped, the nearby metal or pair of metals whose spheres gain most s electrons in r²SCAN. Beside an H, those must also match the metals that hold the electrons in our DFT code. If that leaves no O or no metal, the most changed one is added, which is that within 4 Å whose 1s level the defect moves most, up or down. In, Ga and Zn count as bonded to O within 2.65, 2.35 and 2.5 Å, and to H within 2.45, 2.2 and 2.25, and H to O within 1.3.", "film's_making": "The film is modelled by 7 cubic, periodic and stoichiometric cells of 150 atoms, with no surface and no hydrogen of their own. A learned potential cooled each from a melt, at 30 K/ps from 1,900 to 700 K, at no pressure. Most compositions were cooled more slowly, but those like this one then tend to crystallise. 1 more of this film's cells was dropped for beginning to crystallise. r²SCAN relaxed the cells to zero pressure, though a cube keeps a shear stress of about 1 GPa, and aged them: it put a vacancy (neutral, and +2) or a proton at each O, or a hydride beside each metal atom, relaxed, undid that and relaxed again, and kept any form that was over 0.04 eV lower with no O–O or metal–metal bond. A wider search can still find lower ones. A sputtered or ALD film isn't made so, and its structure may differ.", "known_errors": "Against PySCF's r²SCAN with all electrons in 11 small molecules, the gradients at In, Ga and Zn were on average 10 to 12% too small with the usual potentials, and 2 to 4% with semicore ones, which free the next s and p shells. With either they were about 4% too small at O, and 3% too large at H. In four cells of amorphous InGaZnO₄, semicore potentials raised In's by 10%, Ga's by 9% and Zn's by 4%. No value here is corrected for that. In five defects' cells with the usual potentials, a cutoff of 600 eV or four k-points moved an element's in r²SCAN by under 1% on average. No larger cell was tried, and no second code has repeated a film.", "lab_check": "Against seven measured couplings of Zn, Ga and O in crystalline oxides and hydroxides, r²SCAN's median miss was 20%, which misses our bar of 15%, LAK's 20% and HSE06's 18%. r²SCAN's were 20 to 26% too small at three Ga, 43% at the one Zn, and up to 17% too large at three O. With semicore potentials, which we tried afterwards, its median miss was 18%. We found none at In or H, or in a film.", "series": "Quadrupole couplings: added H atoms in amorphous Ga–Zn oxide (Ga:Zn = 1:5)", "cell": {"name": "cell 3, site 146", "atoms_with_no_defect": "Ga12 Zn60 O78", "side_Å": 12.41, "film's_density_g/cm³": 5.27}, "charge": "−1", "hydrogen_is": "a hydroxyl", "atoms_within_4_Å_of_the_defect_or_described_below,_by_their_numbers_in_this_cell,_xyz_in_Å": "H 150: 0.00 0.00 0.00; O 93: -0.35 -0.70 -0.61; Zn 53: 0.53 2.15 0.04; Zn 60: -0.44 0.55 -2.20; Zn 17: -1.48 -1.30 1.23; Zn 66: 1.18 -2.04 -0.20; Zn 15: 2.09 0.52 1.27; Zn 65: -0.46 1.59 2.18; O 147: 0.00 -2.43 1.58; O 119: -1.86 0.24 2.23; O 83: -0.15 2.43 -1.78; O 105: 2.47 -1.43 1.21; O 140: 1.39 0.52 -2.97; O 146: 2.48 -1.60 -1.67; O 77: 3.22 1.04 -0.33; Ga 11: 2.87 0.24 -1.89; O 123: -1.25 3.05 1.04; O 135: -3.15 -1.51 0.19; Zn 12: -2.87 -1.30 -1.73; O 74: -1.94 -0.18 -3.10; Zn 27: 1.44 -1.48 -3.37; Zn 54: 1.63 -2.52 2.64", "about_this_form": ["In r²SCAN this form's highest filled level lies over the conduction edge or within 0.3 eV of it, so in a larger cell the band may take its electrons.", "Its H is bonded as at charge +1, and metals nearby trap the two further electrons. Except in Ga-rich films with no In, such forms nearly always lie over their site's form at +1 in HSE06, even with the Fermi level at the conduction edge."], "nuclei": [{"nucleus": "²H of atom 150", "is": "a hydroxyl's H", "neighbours_(and_how_many_O_each_metal_has)": "nearest O at 0.993 and 2.90 Å; its O has Zn at 2.03 Å (4 O), Zn at 2.07 Å (5 O), Zn at 2.24 Å (4 O)", "C_Q_MHz": {"r²SCAN": 0.223, "LAK": 0.219, "HSE06": 0.223}, "η": {"r²SCAN": 0.06, "LAK": 0.07, "HSE06": 0.06}}, {"nucleus": "¹⁷O of atom 93", "is": "a hydroxyl's O", "neighbours_(and_how_many_O_each_metal_has)": "Zn at 2.03 Å (4 O), Zn at 2.07 Å (5 O), Zn at 2.24 Å (4 O); H at 0.993 Å", "from_the_defect_Å": 0.99, "in_the_perfect_film": "Zn at 1.98 Å (4 O), Zn at 1.99 Å (4 O), Zn at 2.00 Å (4 O), Zn at 2.05 Å (4 O)", "moved_from_there_Å": 0.95, "in_the_perfect_film_in_r²SCAN": {"C_Q_MHz": -1.74, "η": 0.42}, "C_Q_MHz": {"r²SCAN": -5.06, "LAK": -5.4, "HSE06": -4.95}, "η": {"r²SCAN": 0.47, "LAK": 0.4, "HSE06": 0.49}}, {"nucleus": "⁶⁷Zn of atom 53", "is": "a metal with a share of the trapped electrons", "neighbours": "O at 1.96, 1.98 and 2.23 Å; nearest metal Zn at 2.42 Å", "from_the_defect_Å": 2.22, "in_the_perfect_film": "O at 1.98, 1.99, 2.03 and 2.12 Å; nearest metal Zn at 2.65 Å", "moved_from_there_Å": 0.22, "s_electrons_gained_in_r²SCAN": 0.13, "in_the_perfect_film_in_r²SCAN": {"C_Q_MHz": -22.4, "η": 0.67}, "C_Q_MHz": {"r²SCAN": 25.8, "LAK": 26.6, "HSE06": 26.9}, "η": {"r²SCAN": 0.73, "LAK": 0.77, "HSE06": 0.82}}], "other_atoms_within_4_Å": {"columns": "the atom (and its neighbours), its distance from the defect in Å, C_Q in MHz in the perfect film in r²SCAN, the same here in r²SCAN, LAK and HSE06, and η here in r²SCAN", "rows": ["Zn 60 (4 O) 2.31 -18.5 -20.5 -20.8 -21.3 0.51", "Zn 17 (4 O) 2.33 -16.3 36.9 37.7 37.7 0.56", "Zn 66 (5 O, was 4 O) 2.36 30.8 17.0 17.4 17.1 0.23", "Zn 15 (3 O, was 4 O) 2.50 -28.4 -18.0 -17.6 -18.0 0.44", "Zn 65 (3 O, was 4 O) 2.73 37.7 23.1 22.6 22.6 0.81", "O 147 (Zn4) 2.90 2.15 3.06 2.91 3.11 0.81", "O 119 (GaZn2) 2.92 4.84 4.91 4.44 5.12 0.67", "O 83 (Zn4) 3.01 1.66 1.55 1.50 1.54 0.27", "O 105 (Zn4) 3.10 1.71 -1.45 -1.38 -1.35 0.59", "O 140 (GaZn3) 3.32 -3.42 3.26 3.03 3.38 0.83", "O 146 (GaZn3) 3.39 -1.43 1.44 1.42 1.49 0.46", "O 77 (GaZn2) 3.40 4.69 4.25 4.03 4.33 0.49", "Ga 11 (4 O) 3.45 22.3 -18.0 -18.1 -18.9 0.86", "O 123 (Zn4) 3.46 3.62 4.04 3.60 4.17 0.70", "O 135 (GaZn3) 3.50 2.01 -2.45 -2.43 -2.43 0.69", "Zn 12 (4 O) 3.60 -22.3 -23.4 -23.7 -24.6 0.19", "O 74 (Zn4) 3.66 2.23 2.03 2.00 2.08 0.48", "Zn 27 (4 O) 3.95 19.5 21.2 21.6 21.6 0.36", "Zn 54 (4 O) 4.00 -19.3 -24.2 -24.4 -25.6 0.84"]}, "run_times": ["r²SCAN ground state, with core levels and field gradients, in VASP, 2 runs (150 to 151 atoms): 328 to 329 s each on 16 vCPUs (AMD EPYC).", "LAK ground state, with core levels and field gradients, in VASP (151 atoms): 360 s on 16 vCPUs (AMD EPYC).", "HSE06 ground state, with core levels and field gradients, in VASP (151 atoms): 2,165 s on 16 vCPUs (AMD EPYC)."]}